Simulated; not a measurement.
{"formula": "TaPt5", "space_group": "Cmmm", "property": "plasma frequency and Fermi velocity", "method": {"name": "r²SCAN", "program": "The DFT code and BoltzTraP2 26.3.1", "known_error": "In our tests on 28 metals, its plasma frequencies missed the measured ones by 13% in the median and were mostly too high, most of all in the magnets Fe and FeSn, at 1.7 and 2.6 times the measured."}, "notes": ["BoltzTraP2 interpolated the bands from 2412 irreducible k-points. The sums over the Fermi surface are at 300 K, without spin–orbit coupling. The plasma frequency is Drude's, unscreened. All electrons are taken to have one mean free path λ, which isn't calculated. Correlations that make electrons heavier are left out."], "structure": {"cell": {"a": 3.931, "b": 11.835, "c": 4.01}, "sites": [["Ta", "2a", 0, 0, 0], ["Pt", "2c", 0.5, 0, 0.5], ["Pt", "4i", 0, 0.3416, 0], ["Pt", "4j", 0, 0.1645, 0.5]], "relaxed_in": "r²SCAN", "starting_structure": "a calculated one from the Alexandria database"}, "values": {"plasma_frequency_eV": 4.5, "rms_fermi_velocity_1e5_m_per_s": 4.25, "resistivity_times_mean_free_path_1e-16_ohm_m2": 11.4, "lowest_plasma_frequency_eV": 3.61, "highest_plasma_frequency_eV": 4.94, "resistivity_times_mean_free_path_along_best_axis_1e-16_ohm_m2": 9.87, "resistivity_times_mean_free_path_along_worst_axis_1e-16_ohm_m2": 15.9}, "ground_state": {"method": "r²SCAN", "program": "dft", "energy_above_hull_meV_per_atom": 9, "magnetic_order": "none"}, "notes_on_the_results": {"notes": ["The plasma frequency is 4.94 eV along c, 4.82 along a and 3.61 along b, with a root mean square of 4.50. On their own k-mesh, these sums have 0.67 states per eV and atom at the Fermi level.", "The resistivity times λ is 9.87 × 10⁻¹⁶ Ω m² along c, 10.1 along a and 15.9 along b, with a harmonic mean of 11.4."]}, "run_times": {"this_property": ["r²SCAN single point with band energies, 4 runs (6 atoms, 480 k-points): from 31 s (bands at 136 k-points) to 50 s (bands at 320 k-points) on 4 vCPUs (Intel Xeon), summing to 2.6 min.", "r²SCAN single point with band energies, 4 runs (6 atoms, 480 k-points): from 5 s (bands at 342 k-points) to 21 s (bands at 914 k-points) on 16 vCPUs, summing to 50 s.", "BoltzTraP2, band interpolation and Boltzmann transport, 4 runs (6 atoms, 6 bands): from 5 s (136 irreducible k-points) to 43 s (2,412 irreducible k-points) on 4 vCPUs (AMD EPYC), summing to 67 s.", "Together these used 28 vCPU-minutes."]}}